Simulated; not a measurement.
{"formula": "La4Rh4O11", "space_group": "Pm", "property": "refractive index and optical absorption", "method": {"name": "r²SCAN by independent particles, moved to HSE06's gap, without excitons, local fields, phonons or spin–orbit coupling", "program": "dft", "known_error": "In our tests on 54 crystals with direct gaps over 1.2 eV, it missed the refractive index measured below the gap by 3% on average, while Abbe numbers were about a quarter too high, and absorption near the edge was often only half the measured."}, "notes": ["r²SCAN misplaces the f levels of La, so the transitions from or to them are unreliable.", "The onsets share the error of HSE06's gap. In our tests on 13 compounds of Ru, Rh or Os without moments, to which it gave under 2.3 eV, HSE06's gap was always wider than the measured one, by 0.35 eV on average.", "Coordinates of k are in the reciprocal axes of the conventional cell."], "caution": "Some of these results are doubtful; see the notes after them.", "values": {"refractive_index_at_long_wavelengths": 5.0, "electronic_permittivity": 25.0, "refractive_index_at_589_nm": 2.94, "refractive_index_at_589_nm_by_polarisation": {"along b": 2.23, "at 36° from c": 3.18, "at 36° from a": 3.31}, "birefringence_at_long_wavelengths": 4.377, "birefringence_at_589_nm": 1.086, "abbe_number": null, "onset_of_direct_absorption_at_1_per_μm_eV": 0.52, "onset_above_band_gap_eV": 0.04, "onset_of_direct_absorption_at_10_per_μm_eV": 0.53, "direct_absorption_at_589_nm_per_μm": 36, "efficiency_of_an_ideal_solar_cell_0.5_μm_thick_by_direct_absorption_percent": 13.6}, "structure": {"cell": {"a": 5.487, "b": 7.77, "c": 5.782, "beta": 90.21}, "sites": [["La", "1a", 0, 0, 0], ["La", "1a", 0.4714, 0, 0.5058], ["La", "1b", 0.4886, 0.5, 0.6335], ["La", "1b", 0.9536, 0.5, 0.1336], ["Rh", "2c", 0.4788, 0.2528, 0.0682], ["Rh", "2c", 0.9835, 0.27, 0.5689], ["O", "1a", 0.5805, 0, 0.0922], ["O", "1a", 0.9009, 0, 0.5873], ["O", "1b", 0.3724, 0.5, 0.045], ["O", "2c", 0.1744, 0.2097, 0.2678], ["O", "2c", 0.2871, 0.2079, 0.7674], ["O", "2c", 0.6696, 0.3021, 0.3718], ["O", "2c", 0.7833, 0.3051, 0.8653]], "relaxed_in": "r²SCAN", "starting_structure": "a calculated one from the Open Quantum Materials Database"}, "ground_state": {"method": "r²SCAN", "program": "dft", "energy_above_hull_meV_per_atom": 94, "magnetic_order": "none"}, "notes_on_the_results": {"notes": ["Every transition is moved up by 0.26 eV, which makes the least direct gap 0.52 eV, as in HSE06. The band gap in HSE06 is 0.48 eV, and without phonons nothing is absorbed between the two.", "The transition across r²SCAN's least direct gap, at a point near k = (0.5, 0.5, −0.1), is allowed: its Kane energy 2|p|²/m is 1.71 eV, as a mean over polarisations.", "Some polarisation reaches 1 per μm at 0.52 eV, and at 1.00 eV all of them do, a spread of 0.49 eV. The first polarisation lies along b and the last at 26° from a, 90° apart.", "Up to 8 eV, the mean ε₂, smoothed by 0.1 eV, has peaks of 43 at 0.7 eV, 9.3 at 2.1 eV and 5.5 at 5.9 eV.", "Light of 589 nm lies above the direct gap, so the index there is the real part of a complex one, which we haven't tested and which can change fast with the wavelength. The mean index doesn't rise from 656 nm to 486, where it is 3.16 and 2.23, so it has no Abbe number.", "Sunlight (AM1.5G) offers 66.8 mA/cm² above the band gap of 0.48 eV, of which a film 500 nm thick on a mirror, with no reflection at its front, absorbs 66.3. With only the radiative loss of a perfect absorber with that gap, a film's efficiency would be 13.6%.", "Where absorption is strong near so narrow a direct gap, a small error in that gap changes the index greatly, even at long wavelengths. So the index, the permittivity and any birefringence may be far off.", "The remaining notes are on the crystal's structure and ground state.", "In r²SCAN, a gap as narrow as this crystal's is often half the real one, or less."]}, "run_times": {"this_property": ["HSE06 single point with band energies, 2 runs (19 atoms, 64 k-points): 60 s (bands at 3 k-points) and 91 s (bands at 5 k-points) on 16 vCPUs (AMD EPYC).", "HSE06 single point (19 atoms, 64 k-points): 43 s on 16 vCPUs (AMD EPYC).", "r²SCAN single point with independent-particle optics (19 atoms, 144 k-points, 72-point k-mesh for the optics, 212 bands, k·p interpolation between the k-points): 62 s on 16 vCPUs (AMD EPYC).", "r²SCAN single point with independent-particle optics (19 atoms, 144 k-points, 1 k-point for the optics, 91 empty bands): 34 s on 16 vCPUs (AMD EPYC).", "Together these used 77 vCPU-minutes."]}}